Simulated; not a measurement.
{"title": "Solution and diffusion of N in amorphous Ru₇₀Ta₃₀", "host": "amorphous Ru₇₀Ta₃₀", "guest": "N", "method": "Plane-wave PAW DFT in VASP 6.6.1, as means over periodic cells of 100 to 120 atoms that learned potentials quenched. The learned potential PET-MAD-S 1.6 mapped the guest's sites and hops. r²SCAN chose among them, and relaxed the lowest site and the highest saddle. PBEsol and RPBE are single points on those structures, scaled to their own volumes of the host, and may themselves prefer others. The searches, relaxations and vibrations used 400 eV, the k-point (¼, ¼, ¼), Gaussian smearing of 0.15 eV and, for most elements, cheaper PAW files. The final single points used 500 eV, a shifted 2×2×2 mesh and smearing of 0.1 eV, extrapolated to none, with the files N_GW_new, Ru_pv, Ta_pv. Atoms were moved without spin. r²SCAN's final run was repeated from starting moments for the glass alone, and for another structure if that or a rough test of its own gained over 0.01 eV. The lower counts, and the other methods have no spin. r²SCAN favours moments, so a few μB in a cell needn't mean that the real glass is magnetic. The potential's own forces on the glass alone were subtracted from it, and we added weak springs against the glass's rearrangements, which it puts too low. Sites and tops were ranked by DFT's single points, less the potential's estimate of their further relaxation, and it also chose the steps of DFT's relaxations. The highest saddle was converged on DFT's forces, has a negative curvature along its mode, and was relaxed to both sides. The energies of the other sites and tops are r²SCAN's single points at structures that the potential relaxed, and so are too high, and can lie over the converged saddle. The chain's neighbours and jumps are all the potential's, and its sample of places is spread evenly over the potential's ranking.", "lab_check": "This sort of case hasn't been checked against measurements. For H in metallic glasses, the same calculation mostly gave barriers that were too high, by 30 to 80%, and too low a D.", "known_errors": "Six cells with H, O or F were repeated in r²SCAN in four ways: on a 3×3×3 mesh, at 600 eV with more exact PAW files, relaxed on the final settings, and in a second program (our DFT code). The activation energy of diffusion moved by at most 0.08 eV or 6%, and the solution energy by at most 0.03 eV or 14% for H, and 0.11 eV or 3% for O and F. The search can err by more. A harder map, from another seed, changed neither energy in three cells with H. In six with O or F it left the solution energy alone, and changed the activation energy by −7 to +3%, or once by −13% through a fall of the glass's own. In three with Cl it moved the solution energy by −0.9 to +0.2 eV (up to 70%), and the activation energy by −8 to +39%. Relaxing four more sites in DFT gave a lower total energy in 2 of 12 cells with O or F, by 8 and 24% of the activation energy, perhaps through falls of the glass's own. No other guest had these tests. They came before a further search, with the guest in each host atom's place, which a cell names if it had it. Between the cells of one glass, the activation energy of diffusion has a standard deviation of about 15%. The solution energy's is 0.06 eV for H in alloys and 0.2 eV in nitrides and carbides (of a typical 0.4 eV), 0.2 to 0.3 eV for N, O and F (about 10%), 0.3 to 0.4 eV for B, C and Cl (35 to 50%), and 0.2, 0.45 and 0.7 eV for He, S and Ar (about 20%). Br's is 0.7 eV, as large as its typical value. A smaller difference between two hosts may be chance.", "the_host": {"cells": "3 periodic cells with no surface, chosen from four or five for a low energy and no strong Bragg peak, though so small a cell can be partly ordered or demixed. Learned potentials quenched them from the melt (NEP89, under 1 GPa, at about 100 K/ps; PET-MAD-S 1.6 at about 60 K/ps). The learned PET-MAD-S 1.6 annealed each briefly and kept whichever of 460 or more local disturbances, swaps of unlike atoms among them, lowered it, and r²SCAN relaxed it to about zero stress, in our DFT code, which also gave its density and modulus. Such a glass can still settle further, and a deposited film can be more porous, less pure or crystalline.", "atoms_in_a_cell": {"Ru": 70, "Ta": 30}, "density_g_cm3": 13.65, "rough_bulk_modulus_GPa": 280.0}, "definitions": "The guest is one added, neutral atom in a cell of fixed size. No atom is taken out, so a slow reaction with the film could end lower. Its solution energy is that of the lowest site found, over the glass and one atom's share of N₂ gas, in the same method. The activation energy of permeation is that of the highest saddle on the lowest chain of hops found that repeats without end, in whichever direction is easiest, from the same zero, and can be negative. That of diffusion is the difference of the two. Both are for a dilute guest that has found the lowest site, with no pores, surfaces or other guests, and none of the three includes vibrations. A chain restores the glass once in each period, so any easier way that leaves it changed, as by trading places with its atoms, is missed. Sites at which the potential shows that the glass has had a fall of its own aren't used. Where DFT still finds that the glass's moves at the site or the saddle lower it without the guest, that energy counts from the lower glass. The guest's own damage can hide such a fall, and none is taken out of the total energies of the chain and the other places. Vibrations are the guest's own, harmonic, with the host held, and at the saddle the two highest count. All three can be real there, since the unstable mode also moves the host. A zero-point term is to be added to its energy. D can be off by several orders of magnitude, and by most when cold. It's the chain's mean squared jump times the quantum harmonic rate from the lowest site over the highest saddle, with no tunnelling, no other sites filled and no other saddles. Its mean over the cells is geometric. A partial volume comes from the rise in pressure and the host's rough bulk modulus, and so does the estimated change at a relaxed volume, which isn't included in any value. Neighbours are at most 15% farther than the nearest atom, or 28% once each distance is divided by the sum of the two covalent radii. atoms_near gives the x, y and z from the guest, in Å, of the atoms within 3.4 Å. Charges are Bader's.", "means_over_the_cells": {"solution_energy_eV": {"r²SCAN": -1.14, "PBEsol": -1.28, "RPBE": -0.61}, "activation_energy_of_permeation_eV": {"r²SCAN": 0.59, "PBEsol": 0.26, "RPBE": 0.96}, "activation_energy_of_diffusion_eV": {"r²SCAN": 1.73, "PBEsol": 1.54, "RPBE": 1.57}, "zero-point_terms_eV": {"r²SCAN": {"solution_energy": 0.02, "activation_energy_of_permeation": -0.01, "activation_energy_of_diffusion": -0.02}}, "log10_of_D_in_m²_per_s": {"25 °C": {"r²SCAN": -35.8, "PBEsol": -32.5, "RPBE": -33.0, "spread": 3.3}, "100 °C": {"r²SCAN": -29.9, "PBEsol": -27.3, "RPBE": -27.7, "spread": 2.6}, "400 °C": {"r²SCAN": -19.5, "PBEsol": -18.1, "RPBE": -18.3, "spread": 1.4}}, "log10_of_the_ideal_gas's_pressure_in_bar_that_half_fills_the_lowest_site": {"25 °C": {"r²SCAN": -29.8, "PBEsol": -34.4, "RPBE": -11.8, "spread": 22.6}, "100 °C": {"r²SCAN": -22.0, "PBEsol": -25.7, "RPBE": -7.6, "spread": 18.1}, "400 °C": {"r²SCAN": -8.3, "PBEsol": -10.3, "RPBE": -0.3, "spread": 10.0}}}, "methods_agree_on_the_sign_of": {"solution_energy": true, "activation_energy_of_permeation": true}, "methods'_spread_as_a_%_of_the_activation_energy_of_diffusion": 11, "by_cell": {"cell 1": {"search": "On the potential, 220 starts, 100 shakes of the lower sites and 415 rough paths gave sites at 173 places over 1 Å apart, and 50 saddles. No saddles were found to join 8 of the paths that were refined, which count by their highest points. In its further search for the lowest site, 500 starts had the guest in a host atom's place, and that atom in a hole beside it.", "solution_energy_eV": {"r²SCAN": -0.76, "PBEsol": -0.82, "RPBE": -0.26}, "activation_energy_of_permeation_eV": {"r²SCAN": 0.83, "PBEsol": 0.51, "RPBE": 1.19}, "activation_energy_of_diffusion_eV": {"r²SCAN": 1.59, "PBEsol": 1.33, "RPBE": 1.45}, "r²SCAN": {"lowest_site": {"neighbours_Å": "Ta 2.00, Ta 2.03, Ta 2.05, Ru 2.21, Ru 2.29", "charge_e": -1.44, "cell's_moment_μB": {"with_the_guest": 0.0, "glass_alone": 0.0}, "wavenumbers_per_cm": "307, 558, 615", "partial_volume_Å³": 6.1, "estimated_change_at_a_relaxed_volume_eV": -0.07, "host's_largest_move_Å": "Ru 3.19", "without_the_guest": "the glass relaxes to another state, at -0.03 eV on the searches' settings", "atoms_near": "Ta 1.24 -0.76 -1.37; Ta -0.80 1.66 -0.86; Ta -0.46 -1.27 1.54; Ru -1.63 -1.12 -1.00; Ru 0.94 1.02 1.82; Ru -1.84 1.19 2.03; Ru 2.23 1.99 -0.22; Ru 0.02 -3.13 -0.50; Ru 3.16 -0.41 0.72; Ru -3.21 0.95 -0.11; Ru 1.47 1.44 -2.65"}, "highest_saddle": {"neighbours_Å": "Ru 1.97, Ru 2.00, Ru 2.01, Ru 2.09, Ta 2.13, Ta 2.59", "charge_e": -1.21, "cell's_moment_μB": {"with_the_guest": 0.0, "glass_alone": 0.0}, "wavenumbers_per_cm": "211, 494, 636", "partial_volume_Å³": 6.5, "estimated_change_at_a_relaxed_volume_eV": -0.07, "host's_largest_move_Å": "Ta 0.32", "without_the_guest": "the glass relaxes back", "atoms_near": "Ru 0.96 -1.70 0.31; Ru -0.75 0.33 1.83; Ru -1.57 1.06 -0.67; Ru 0.32 -0.46 -2.01; Ta 1.76 0.98 0.68; Ta -1.91 -1.74 -0.20; Ru 2.72 -0.72 -1.41; Ru 0.34 3.06 0.80; Ta 1.43 2.19 -1.92"}, "total_energies_over_the_lowest_site's_on_the_searches'_settings_eV": {"an_even_sample_of_the_places": [["3 Ru, 3 Ta", 0.7], ["3 Ru, 2 Ta", 0.91], ["4 Ru, 2 Ta", 1.03], ["3 Ru, 2 Ta", 1.1], ["4 Ru, 2 Ta", 1.38], ["5 Ru, 1 Ta", 1.16], ["3 Ru, 2 Ta", 1.56], ["3 Ru, 2 Ta", 1.69], ["4 Ru, 1 Ta", 1.96], ["4 Ru, 1 Ta", 2.39]], "one_period_of_the_chain": [{"from": "4 Ru, 1 Ta", "site_eV": 0.93, "jump_Å": 1.6, "through": "4 Ru, 2 Ta", "converged_saddle_eV": 1.64}, {"from": "4 Ru, 2 Ta", "site_eV": 1.06, "jump_Å": 1.2, "through": "4 Ru, 2 Ta", "top_eV": 1.19}, {"from": "3 Ru, 2 Ta", "site_eV": 0.91, "jump_Å": 1.7, "through": "2 Ru, 2 Ta", "top_eV": 1.52}, {"from": "3 Ru, 2 Ta", "site_eV": 0.95, "jump_Å": 1.9, "through": "3 Ru, 2 Ta", "top_eV": 1.42}, {"from": "3 Ru, 3 Ta", "site_eV": 0.83, "jump_Å": 2.1, "through": "2 Ru, 2 Ta", "top_eV": 1.64}, {"from": "2 Ru, 3 Ta", "site_eV": 0.77, "jump_Å": 1.6, "through": "2 Ru, 4 Ta", "top_eV": 0.88}, {"from": "2 Ru, 3 Ta", "site_eV": 0.55, "jump_Å": 0.5, "through": "2 Ru, 3 Ta", "top_eV": 0.52}, {"from": "2 Ru, 3 Ta", "site_eV": 0.47, "jump_Å": 2.6, "through": "2 Ru, 2 Ta", "rough_path's_top_eV": 1.42}, {"from": "4 Ru, 2 Ta", "site_eV": 1.33, "jump_Å": 2.2, "through": "3 Ru, 2 Ta", "rough_path's_top_eV": 1.23}, {"from": "2 Ru, 4 Ta", "site_eV": 0.39, "jump_Å": 1.2, "through": "2 Ru, 3 Ta", "top_eV": 0.7}, {"from": "3 Ru, 3 Ta", "site_eV": 0.35, "jump_Å": 1.4, "saddle": "none on the potential"}, {"from": "2 Ru, 3 Ta", "site_eV": 1.12, "jump_Å": 0.8, "saddle": "none on the potential"}, {"from": "3 Ru, 2 Ta", "site_eV": 0.86, "jump_Å": 1.8, "through": "3 Ru, 2 Ta", "top_eV": 1.39}, {"from": "4 Ru, 2 Ta", "site_eV": 1.23, "jump_Å": 2.1, "through": "4 Ru, 1 Ta", "rough_path's_top_eV": 1.29}, {"from": "3 Ru, 3 Ta", "site_eV": 0.84, "jump_Å": 0.1, "saddle": "none on the potential"}, {"from": "3 Ru, 3 Ta", "site_eV": 0.98, "jump_Å": 1.0, "through": "2 Ru, 2 Ta", "top_eV": 1.16}, {"from": "3 Ru, 2 Ta", "site_eV": 0.98, "jump_Å": 0.4, "through": "3 Ru, 2 Ta", "top_eV": 1.06}, {"from": "3 Ru, 2 Ta", "site_eV": 0.99, "jump_Å": 1.2, "through": "3 Ru, 2 Ta", "top_eV": 1.24}, {"from": "4 Ru, 2 Ta", "site_eV": 1.11, "jump_Å": 1.5, "through": "2 Ru, 2 Ta", "top_eV": 1.63}, {"from": "2 Ru, 3 Ta", "site_eV": 1.47, "jump_Å": 1.2, "through": "2 Ru, 2 Ta", "top_eV": 1.58}, {"from": "3 Ru, 2 Ta", "site_eV": 1.05, "jump_Å": 1.6, "through": "3 Ru, 2 Ta", "top_eV": 1.41}, {"from": "4 Ru, 1 Ta", "site_eV": 1.36, "jump_Å": 0.4, "through": "3 Ru, 1 Ta", "top_eV": 1.36}, {"from": "3 Ru, 1 Ta", "site_eV": 1.28, "jump_Å": 1.5, "through": "2 Ru, 1 Ta", "top_eV": 1.64}]}}}, "cell 2": {"search": "On the potential, 220 starts, 100 shakes of the lower sites and 394 rough paths gave sites at 172 places over 1 Å apart, and 60 saddles. No saddles were found to join 2 of the paths that were refined, which count by their highest points. In its further search for the lowest site, 500 starts had the guest in a host atom's place, and that atom in a hole beside it.", "solution_energy_eV": {"r²SCAN": -1.17, "PBEsol": -1.32, "RPBE": -0.62}, "activation_energy_of_permeation_eV": {"r²SCAN": 0.65, "PBEsol": 0.32, "RPBE": 1.02}, "activation_energy_of_diffusion_eV": {"r²SCAN": 1.82, "PBEsol": 1.64, "RPBE": 1.64}, "r²SCAN": {"lowest_site": {"neighbours_Å": "Ta 2.05, Ta 2.09, Ru 2.10, Ta 2.13, Ru 2.14", "charge_e": -1.39, "cell's_moment_μB": {"with_the_guest": 0.0, "glass_alone": 0.0}, "wavenumbers_per_cm": "382, 538, 630", "partial_volume_Å³": 4.2, "estimated_change_at_a_relaxed_volume_eV": -0.04, "host's_largest_move_Å": "Ta 0.32", "without_the_guest": "the glass relaxes back", "atoms_near": "Ta -1.85 -0.41 0.78; Ta 1.60 0.72 -1.13; Ru 0.75 -1.60 1.14; Ta 0.69 1.06 1.71; Ru -0.93 0.09 -1.92; Ru -0.16 -2.47 -1.26; Ru -0.12 2.64 -1.54; Ru -2.45 1.91 -0.39; Ru 3.05 -0.05 1.01"}, "highest_saddle": {"neighbours_Å": "Ru 1.94, Ru 2.00, Ru 2.00, Ta 2.27, Ta 2.46, Ta 2.60", "charge_e": -1.19, "cell's_moment_μB": {"with_the_guest": 0.0, "glass_alone": 0.0}, "wavenumbers_per_cm": "153i, 403, 691", "partial_volume_Å³": 5.4, "estimated_change_at_a_relaxed_volume_eV": -0.06, "host's_largest_move_Å": "Ru 0.55", "without_the_guest": "the glass relaxes back", "atoms_near": "Ru 1.51 -0.70 0.99; Ru -1.88 -0.37 -0.59; Ru 0.34 0.14 -1.97; Ta -0.69 2.16 -0.11; Ta -1.12 -1.27 1.79; Ta 0.05 -2.45 -0.87; Ru 2.13 1.65 -0.10; Ru 0.17 1.71 2.21; Ru -2.58 0.97 1.72; Ta 2.89 -0.64 -1.53"}, "total_energies_over_the_lowest_site's_on_the_searches'_settings_eV": {"an_even_sample_of_the_places": [["3 Ru, 3 Ta", 0.69], ["4 Ru, 2 Ta", 1.11], ["4 Ru, 2 Ta", 1.07], ["3 Ru, 2 Ta", 1.15], ["2 Ru, 4 Ta", 1.21], ["2 Ru, 3 Ta", 1.56], ["4 Ru, 1 Ta", 2.07], ["4 Ru, 1 Ta", 2.36], ["3 Ru, 2 Ta", 2.26], ["3 Ru, 2 Ta", 2.05]], "one_period_of_the_chain": [{"from": "4 Ru, 2 Ta", "site_eV": 1.8, "jump_Å": 1.2, "through": "3 Ru, 3 Ta", "converged_saddle_eV": 1.92}, {"from": "3 Ru, 2 Ta", "site_eV": 1.52, "jump_Å": 1.2, "through": "3 Ru, 2 Ta", "top_eV": 1.63}, {"from": "1 Ru, 3 Ta", "site_eV": 1.13, "jump_Å": 1.6, "through": "2 Ru, 3 Ta", "top_eV": 1.27}, {"from": "2 Ru, 4 Ta", "site_eV": 0.55, "jump_Å": 2.3, "through": "1 Ru, 3 Ta", "top_eV": 1.98}, {"from": "3 Ru, 2 Ta", "site_eV": 1.37, "jump_Å": 0.6, "saddle": "none on the potential"}, {"from": "3 Ru, 2 Ta", "site_eV": 1.54, "jump_Å": 1.4, "through": "2 Ru, 2 Ta", "top_eV": 1.95}, {"from": "3 Ru, 2 Ta", "site_eV": 1.49, "jump_Å": 1.0, "through": "4 Ru, 3 Ta", "top_eV": 1.77}, {"from": "4 Ru, 2 Ta", "site_eV": 1.74, "jump_Å": 0.4, "through": "4 Ru, 2 Ta", "top_eV": 1.87}, {"from": "4 Ru, 1 Ta", "site_eV": 1.76, "jump_Å": 1.6, "through": "4 Ru, 1 Ta", "top_eV": 1.7}, {"from": "4 Ru, 1 Ta", "site_eV": 1.14, "jump_Å": 2.7, "through": "2 Ru, 2 Ta", "top_eV": 1.55}, {"from": "3 Ru, 3 Ta", "site_eV": 0.66, "jump_Å": 1.0, "through": "2 Ru, 3 Ta", "top_eV": 0.68}, {"from": "2 Ru, 3 Ta", "site_eV": 0.13, "jump_Å": 2.1, "through": "3 Ru, 2 Ta", "top_eV": 1.45}, {"from": "3 Ru, 2 Ta", "site_eV": 1.31, "jump_Å": 0.7, "through": "2 Ru, 2 Ta", "top_eV": 1.33}, {"from": "2 Ru, 2 Ta", "site_eV": 1.32, "jump_Å": 0.6, "through": "2 Ru, 2 Ta", "top_eV": 1.24}, {"from": "3 Ru, 2 Ta", "site_eV": 1.14, "jump_Å": 1.6, "through": "3 Ru, 1 Ta", "top_eV": 1.98}, {"from": "4 Ru, 2 Ta", "site_eV": 1.63, "jump_Å": 1.6, "through": "4 Ru, 2 Ta", "top_eV": 1.81}, {"from": "4 Ru, 2 Ta", "site_eV": 1.15, "jump_Å": 1.9, "through": "1 Ru, 2 Ta", "top_eV": 1.68}, {"from": "3 Ru, 2 Ta", "site_eV": 1.23, "jump_Å": 2.0, "through": "3 Ru, 1 Ta", "top_eV": 1.97}, {"from": "4 Ru, 2 Ta", "site_eV": 1.37, "jump_Å": 0.8, "through": "4 Ru, 2 Ta", "top_eV": 1.78}]}}}, "cell 3": {"search": "On the potential, 220 starts, 100 shakes of the lower sites and 413 rough paths gave sites at 172 places over 1 Å apart, and 35 saddles. No saddles were found to join 14 of the paths that were refined, which count by their highest points. In its further search for the lowest site, 500 starts had the guest in a host atom's place, and that atom in a hole beside it.", "solution_energy_eV": {"r²SCAN": -1.49, "PBEsol": -1.68, "RPBE": -0.94}, "activation_energy_of_permeation_eV": {"r²SCAN": 0.29, "PBEsol": -0.04, "RPBE": 0.68}, "activation_energy_of_diffusion_eV": {"r²SCAN": 1.77, "PBEsol": 1.64, "RPBE": 1.62}, "r²SCAN": {"lowest_site": {"neighbours_Å": "Ru 2.03, Ta 2.06, Ta 2.07, Ta 2.17, Ru 2.24", "charge_e": -1.44, "cell's_moment_μB": {"with_the_guest": 0.0, "glass_alone": 0.0}, "wavenumbers_per_cm": "276, 547, 627", "partial_volume_Å³": 4.0, "estimated_change_at_a_relaxed_volume_eV": -0.04, "host's_largest_move_Å": "Ta 0.69", "without_the_guest": "the glass relaxes to another state, at +0.07 eV on the searches' settings", "atoms_near": "Ru 1.73 -1.06 -0.08; Ta -0.10 -0.32 -2.03; Ta -0.95 1.83 0.22; Ta 0.04 -0.74 2.04; Ru -1.14 -1.92 0.07; Ru 1.84 1.79 0.60; Ru -3.18 -0.24 0.37; Ru -0.18 1.67 2.79; Ru -2.55 1.02 -1.93"}, "highest_saddle": {"neighbours_Å": "Ru 1.99, Ru 2.07, Ru 2.07, Ta 2.09, Ta 2.09, Ta 2.66", "charge_e": -1.36, "cell's_moment_μB": {"with_the_guest": 0.0, "glass_alone": 0.0}, "wavenumbers_per_cm": "269, 522, 581", "partial_volume_Å³": 5.2, "estimated_change_at_a_relaxed_volume_eV": -0.06, "host's_largest_move_Å": "Ta 0.40", "without_the_guest": "the glass relaxes back", "atoms_near": "Ru 0.59 -1.84 0.47; Ru -0.70 1.48 -1.26; Ru 1.44 -0.15 -1.48; Ta 1.30 1.28 1.02; Ta -1.71 -0.33 1.16; Ta -1.52 -1.05 -1.92; Ru -1.28 2.44 1.13; Ru 0.14 -0.52 3.11; Ru -3.15 0.89 -0.58"}, "total_energies_over_the_lowest_site's_on_the_searches'_settings_eV": {"an_even_sample_of_the_places": [["3 Ru, 3 Ta", 0.93], ["3 Ru, 2 Ta", 1.39], ["2 Ru, 3 Ta", 1.33], ["5 Ru, 1 Ta", 1.59], ["4 Ru, 1 Ta", 1.72], ["3 Ru, 2 Ta", 1.74], ["4 Ru, 1 Ta", 2.15], ["4 Ru, 1 Ta", 2.28], ["3 Ru, 2 Ta", 2.29], ["3 Ru, 2 Ta", 3.02]], "one_period_of_the_chain": [{"from": "3 Ru, 2 Ta", "site_eV": 0.67, "jump_Å": 1.7, "through": "3 Ru, 3 Ta", "converged_saddle_eV": 1.81}, {"from": "3 Ru, 3 Ta", "site_eV": 1.81, "jump_Å": 0.4, "saddle": "none on the potential"}, {"from": "3 Ru, 2 Ta", "site_eV": 1.3, "jump_Å": 0.8, "through": "2 Ru, 2 Ta", "top_eV": 1.8}, {"from": "3 Ru, 2 Ta", "site_eV": 1.75, "jump_Å": 1.7, "through": "2 Ru, 2 Ta", "top_eV": 1.94}, {"from": "2 Ru, 3 Ta", "site_eV": 1.33, "jump_Å": 2.3, "through": "3 Ru, 2 Ta", "top_eV": 1.8}, {"from": "2 Ru, 3 Ta", "site_eV": 0.93, "jump_Å": 1.0, "through": "2 Ru, 3 Ta", "top_eV": 1.32}, {"from": "3 Ru, 2 Ta", "site_eV": 1.26, "jump_Å": 2.5, "through": "2 Ru, 2 Ta", "rough_path's_top_eV": 1.45}, {"from": "3 Ru, 3 Ta", "site_eV": 1.3, "jump_Å": 1.4, "through": "2 Ru, 2 Ta", "top_eV": 1.48}, {"from": "3 Ru, 2 Ta", "site_eV": 1.2, "jump_Å": 0.2, "through": "3 Ru, 2 Ta", "top_eV": 1.21}, {"from": "3 Ru, 2 Ta", "site_eV": 0.91, "jump_Å": 0.7, "through": "3 Ru, 2 Ta", "top_eV": 0.9}, {"from": "4 Ru, 1 Ta", "site_eV": 0.91, "jump_Å": 1.1, "through": "4 Ru, 2 Ta", "top_eV": 1.37}, {"from": "4 Ru, 1 Ta", "site_eV": 1.42, "jump_Å": 2.0, "through": "4 Ru, 1 Ta", "rough_path's_top_eV": 1.79}, {"from": "4 Ru, 2 Ta", "site_eV": 1.39, "jump_Å": 1.1, "through": "5 Ru, 2 Ta", "top_eV": 1.72}, {"from": "4 Ru, 2 Ta", "site_eV": 1.62, "jump_Å": 1.9, "through": "4 Ru, 1 Ta", "rough_path's_top_eV": 1.89}, {"from": "3 Ru, 2 Ta", "site_eV": 1.26, "jump_Å": 1.3, "through": "2 Ru, 3 Ta", "top_eV": 1.36}, {"from": "2 Ru, 3 Ta", "site_eV": 1.16, "jump_Å": 2.2, "through": "2 Ru, 2 Ta", "rough_path's_top_eV": 1.42}, {"from": "3 Ru, 3 Ta", "site_eV": 1.19, "jump_Å": 0.1, "through": "3 Ru, 3 Ta", "top_eV": 1.12}, {"from": "3 Ru, 3 Ta", "site_eV": 1.13, "jump_Å": 0.3, "through": "3 Ru, 3 Ta", "top_eV": 1.02}, {"from": "3 Ru, 2 Ta", "site_eV": 0.72, "jump_Å": 1.6, "through": "3 Ru, 2 Ta", "top_eV": 1.15}]}}}}, "doubts": ["Some of these results are doubtful; see the notes after them."], "notes_on_the_results": {"doubts": ["In cell 1, some or all of the glass's moves at the lowest site lead, without the guest, to a state 0.10 eV lower in r²SCAN. That energy counts from the lower glass, and the values that rest on it are unsure by as much.", "In cell 1, at the lowest site one of the host's Ru atoms has moved 3.2 Å, to another place. The search can miss lower sites of that sort, and the way to this one wasn't calculated."]}, "run_times": ["r²SCAN relaxation of the glass alone, in VASP, 3 runs (100 atoms): 541 to 643 s each on 16 vCPUs (AMD EPYC, Intel Xeon).", "a map of the guest's sites and hops on the learned potential PET-MAD-S 1.6, 3 runs (101 atoms): 3,440 to 3,546 s each on 32 vCPUs (AMD EPYC).", "r²SCAN single points, relaxations and vibrations at the guest's sites, in VASP, 5 runs (101 atoms): 698 to 3,886 s each on 32 vCPUs (AMD EPYC, Intel Xeon).", "final r²SCAN single point without spin, in VASP, 11 runs (100 to 101 atoms): 1,182 to 2,279 s each on 32 vCPUs (AMD EPYC, Intel Xeon).", "final r²SCAN single point with spin, in VASP, 3 runs (100 atoms): 3,068 to 3,513 s each on 32 vCPUs (AMD EPYC, Intel Xeon).", "r²SCAN single points with and without spin, in VASP, 8 runs (100 to 101 atoms): 756 to 1,040 s each on 16 vCPUs (AMD EPYC, Intel Xeon).", "final PBEsol single point without spin, in VASP, 11 runs (100 to 101 atoms): 379 to 1,446 s each on 32 vCPUs (AMD EPYC, Intel Xeon).", "final RPBE single point without spin, in VASP, 11 runs (100 to 101 atoms): 588 to 1,113 s each on 32 vCPUs (AMD EPYC, Intel Xeon).", "r²SCAN relaxation of the glass with its guest taken out, in VASP, 10 runs (100 atoms): 676 to 1,455 s each on 16 vCPUs (AMD EPYC, Intel Xeon).", "r²SCAN single points, saddles and vibrations along the guest's chains of hops, in VASP, 3 runs (101 atoms): 5,701 to 8,451 s each on 32 vCPUs (AMD EPYC, Intel Xeon).", "the guest in the host's atoms' places, on the learned potential PET-MAD-S 1.6, 3 runs (101 atoms): 768 to 1,123 s each on 32 vCPUs (AMD EPYC, Intel Xeon).", "r²SCAN single points of the guest's gas or crystal, in VASP (2 atoms): 238 s on 16 vCPUs (Intel Xeon).", "PBEsol single points of the guest's gas or crystal, in VASP (2 atoms): 214 s on 16 vCPUs (AMD EPYC).", "RPBE single points of the guest's gas or crystal, in VASP (2 atoms): 328 s on 16 vCPUs (AMD EPYC)."]}